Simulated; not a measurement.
{"formula": "YMn6Al6", "space_group": "Imm2", "property": "electric field gradients and quadrupole couplings", "method": {"name": "r²SCAN", "program": "dft", "known_error": "In our tests on 74 crystals, none a known magnet or with a U, 83 quadrupole couplings lay typically 10% from the measured ones, but small ones can be far off, and in four salts with nearly degenerate d orbitals Fe's Mössbauer splittings were mostly 1.6 to 3 times too large."}, "notes": ["The gradients are for atoms at rest. Vzz is the tensor's principal value of largest size. A coupling is the size of eQVzz/h, for the isotope's tabulated quadrupole moment Q (Stone, IAEA, INDC(NDS)-0833, 2021). A site's number counts its element's sites in the structure's order.", "The gradients are those of the magnetic state, whose order, uneven filling of the orbitals or slight distortion can give a site a gradient or an asymmetry that the structure's symmetry forbids. Where it makes a site's atoms differ, the largest is given. An NQR line leaves out the hyperfine field of that order, which would split it.", "The remaining notes are on the crystal's structure and ground state.", "r²SCAN can give a metal moments that are too large, or that the real one lacks, and can choose the wrong order.", "r²SCAN's large moments on Mn made several metals' volumes over 5% too large in our tests."], "caution": "Some of these results are doubtful; see the notes after them.", "values": {"sites": {"Y": {"Vzz_1e21_V_per_m2": -2.24, "asymmetry": 0.18}, "Mn1": {"Vzz_1e21_V_per_m2": 5.52, "asymmetry": 0.99, "isotope": "55Mn", "quadrupole_coupling_size_MHz": 44.0, "highest_NQR_line_MHz": 11.7}, "Mn2": {"Vzz_1e21_V_per_m2": -5.91, "asymmetry": 0.88, "isotope": "55Mn", "quadrupole_coupling_size_MHz": 47.2, "highest_NQR_line_MHz": 12.7}, "Al1": {"Vzz_1e21_V_per_m2": -0.43, "asymmetry": 0.55, "Vzz_axis": "along b", "isotope": "27Al", "quadrupole_coupling_size_MHz": 1.52, "highest_NQR_line_MHz": 0.433}, "Al2": {"Vzz_1e21_V_per_m2": -2.98, "asymmetry": 0.76, "Vzz_axis": "along a", "isotope": "27Al", "quadrupole_coupling_size_MHz": 10.6, "highest_NQR_line_MHz": 2.91}, "Al3": {"Vzz_1e21_V_per_m2": 2.78, "asymmetry": 0.99, "isotope": "27Al", "quadrupole_coupling_size_MHz": 9.84, "highest_NQR_line_MHz": 2.61}}}, "structure": {"cell": {"a": 8.761, "b": 9.01, "c": 5.141}, "sites": [["Y", "2a", 0, 0, 0], ["Mn", "4c", 0.2366, 0, 0.4898], ["Mn", "8e", 0.249, 0.2547, 0.76], ["Al", "4c", 0.3437, 0, 0.9714], ["Al", "4d", 0, 0.1941, 0.5103], ["Al", "4d", 0, 0.3509, 0.027]], "relaxed_in": "r²SCAN", "starting_structure": "a calculated one from the Materials Project"}, "ground_state": {"method": "r²SCAN", "program": "dft", "energy_above_hull_meV_per_atom": 33, "magnetic_order": "antiferromagnetic"}, "notes_on_the_results": {"notes": ["By Löwdin's projections, Al1's p orbital along the axis of Vzz holds 0.85 electrons, and the two across it 0.81 each on average; Al2's p orbital along the axis of Vzz holds 1.00 electrons, and the two across it 0.79 each on average; Al3's p orbital along the axis of Vzz holds 0.67 electrons, and the two across it 0.90 each on average. These counts move charge from anions to cations, so they compare only between sites with like neighbours, and to about 0.03 electron. In our tests such counts followed large changes of a gradient, but not always those of about 10%.", "At Y, Mn1 and Mn2, a coarser mesh of k-points may change the gradient by up to a quarter, or by 0.04 × 10²¹ V/m² where it is small.", "Where the asymmetry is near 1, Vzz's sign and axis say little.", "The remaining notes are on the crystal's structure and ground state.", "The crystal's relaxation began in space group Immm with 13 atoms in the primitive cell, and didn't keep that symmetry."]}, "run_times": {"this_property": ["r²SCAN single point with electric field gradients, 2 runs (26 atoms, spin-polarised): 46 s (128 k-points) and 67 s (224 k-points) on 16 vCPUs (AMD EPYC).", "r²SCAN single point (26 atoms, 224 k-points, spin-polarised): 80 s on 16 vCPUs (AMD EPYC).", "Together these used 51 vCPU-minutes."]}}